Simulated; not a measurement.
{"formula": "La2Co2In", "space_group": "Cmmm", "property": "magnetic moments under pressure", "method": {"name": "r²SCAN, from cells of slightly less and more volume with the shape and atoms relaxed, at 0 K", "program": "dft", "known_error": "In our tests of r²SCAN on three strongly magnetic metals, the net moment's fall with pressure was within 12% of the measured one in two of them, but three times too small in YFe₂, and in 29 crystals whose d ln m/d ln V was 1 or more, another meta-GGA found no magnetic order in half, and typically differed by a factor of two in the rest."}, "notes": ["The remaining notes are on the crystal's structure and ground state.", "r²SCAN puts the magnetic metals Cr, Fe and Co too low in energy beside many of their compounds, so one that has been made can seem unstable, most of all where that element is among its competing phases.", "r²SCAN can give a metal moments that are too large, or that the real one lacks, and can choose the wrong order."], "caution": "The crystal's structure or ground state is in some doubt; see the notes after the results.", "values": {"log_moment_slope_with_log_volume": 0.81, "hydrostatic_bulk_modulus_GPa": 56.3}, "structure": {"cell": {"a": 3.961, "b": 14.374, "c": 4.223}, "sites": [["La", "4i", 0, 0.1338, 0], ["Co", "4j", 0, 0.2878, 0.5], ["In", "2c", 0.5, 0, 0.5]], "relaxed_in": "r²SCAN", "starting_structure": "a calculated one from the Alexandria database"}, "ground_state": {"method": "r²SCAN", "program": "dft", "energy_above_hull_meV_per_atom": 61, "magnetic_order": "antiferromagnetic"}, "notes_on_the_results": {"notes": ["With 2% less and more volume (steps of 0.02 in ln V), and the shape and atoms relaxed, in the same magnetic order, the pressure changes by +1.18 and −1.08 GPa, which is a bulk modulus of 56.3 GPa. Each 1% of volume changes a by 0.29%, b by 0.54% and c by 0.17%.", "The integral of the spin density's size, which is 0.89 μB per atom, changes by −1.66% when squeezed and by +1.57% when stretched, so d ln m/d ln V is 0.81.", "The remaining notes are on the crystal's structure and ground state.", "Learned potentials relaxed some other structures of this formula and put them higher, and DFT didn't calculate them, so one may still be lower."]}, "run_times": {"this_property": ["r²SCAN relaxation in a fixed cell, 6 runs (10 atoms, 400 k-points, spin-polarised): from 24 s (1 step) to 62 s (3 steps) on 16 vCPUs, summing to 3.7 min."]}}